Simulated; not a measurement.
{"film": "amorphous Ga–Zn oxide (Ga:Zn = 2:1)", "defect": "one added H", "method": "Plane-wave PAW DFT in VASP 6.6.1, with the potentials In_d, Ga_d_GW, Zn, O and H, at 450 eV, in a periodic amorphous cell of about 72 metal atoms, made self-consistent at the one k-point (¼, ¼, ¼). Each run begins with a rough one in PBEsol, which in a charged cell gives a BRMIX warning, as it starts from neutral atoms. Every run is a single point at a structure that r²SCAN relaxed in our DFT code, in a cell that a learned potential had quenched. A defect's structure is a minimum from a search about one site. It needn't be the lowest there, nor its charge the stable one. The cell has one defect for about 100 O, and a uniform background cancels any charge. Its O are matched to the perfect film's by the least movement, which also names any vacant site, and a distance from the defect is from the nearest of that site and its H. r²SCAN and LAK are meta-GGAs, and HSE06 is a screened hybrid. A hyperfine coupling, as ESR or ENDOR sees it, is between the cell's one unpaired electron and a nucleus, with the atoms at rest, scalar relativity and no spin–orbit coupling. It has an isotropic (Fermi contact) part and a dipolar one, and its principal values include both. The core's polarisation is included for O, and left out for the metals. The nuclear g-factors are 5.586 for ¹H, −0.758 for ¹⁷O, 1.231 for ¹¹⁵In, 1.344 for ⁶⁹Ga and 0.350 for ⁶⁷Zn, from PySCF's table. An atom's spin is that within its own sphere, so the atoms' spins add up to less than one, and H's small sphere holds only about 37% of a neutral H atom's. The spread is the share of the atoms over which the spin lies, by the participation ratio of their spins' sizes. The pattern's standard deviation is that in field of all the ESR lines together, resolved splittings included, from the couplings of all the cell's In, Ga and H, taken as those isotopes, over all directions, at a g of 2 and in a much greater field. It isn't one line's width, and where one nucleus gives most of it, ESR may see separate lines. In, Ga and Zn count as bonded to O within 2.65, 2.35 and 2.5 Å, and to H within 2.45, 2.2 and 2.25, and H to O within 1.3.", "film's_making": "The film is modelled by 8 cubic, periodic and stoichiometric cells of 168 atoms, with no surface and no hydrogen of their own. A learned potential cooled each from a melt, at 10 K/ps from 1,900 to 700 K, at no pressure. r²SCAN relaxed the cells to zero pressure, though a cube keeps a shear stress of about 1 GPa, and aged them: it put a vacancy (neutral, and +2) or a proton at each O, or a hydride beside each metal atom, relaxed, undid that and relaxed again, and kept any form that was over 0.04 eV lower with no O–O or metal–metal bond. A wider search can still find lower ones. A sputtered or ALD film isn't made so, and its structure may differ.", "known_errors": "Such a form is almost never the stable one, and many sites have none. Of about 2,100, 99% lay over the mean of the two neighbouring charges in HSE06, and a neutral H atom by 1.7 to 3.2 eV. In eight small radicals in r²SCAN, each element's largest principal values were on average within 3% of those of PySCF with all electrons. In another, whose spin lies in a p orbital of O, r²SCAN's isotropic part there was 50% too large, and HSE06's 4%. At a Zn with spin in its d shell, the core's term that is left out can exceed the isotropic coupling. In six defects' cells in r²SCAN, four k-points moved the largest isotropic coupling by at most 3%, though in three the gap closed, so a larger cell, which wasn't tried, might not hold the electron so. LAK's and HSE06's values are at r²SCAN's structure, and would differ at their own. No second code has repeated a film.", "lab_check": "Against the largest principal values at ten nuclei, of interstitial Zn in ZnSe, H in CaF₂, muonium in MgO and the radicals ZnH, GaO and InO, HSE06's median miss was 5%, with eight within 30%, which passes our bars of 15% and three quarters. r²SCAN's was 5%, and LAK's 6%. But the only Ga and In among them, in GaO and InO, were 46 and 68% too small in HSE06, 30 and 44% in r²SCAN, and 10 and 12% in LAK. We found no measured coupling of a vacancy, or in a film.", "series": "Hyperfine couplings: added H atoms in amorphous Ga–Zn oxide (Ga:Zn = 2:1)", "cell": {"name": "cell 6, site 108", "atoms_with_no_defect": "Ga48 Zn24 O96", "side_Å": 12.84, "film's_density_g/cm³": 5.08}, "charge": "0", "hydrogen_is": "H on metal", "electrons": "one fewer than O²⁻, OH⁻, H⁻ and H₂ need, as with a neutral H atom or a hole on O", "energy_over_the_mean_of_the_two_neighbouring_charges'_forms_(at_−1,_the_one_that_was_searched_as_H⁻_on_metal)_in_HSE06_in_dft,_which_is_positive_if_this_form_is_never_the_stable_one_eV": 1.98, "spin's_spread": {"r²SCAN": 0.026, "LAK": 0.026, "HSE06": 0.023}, "atom_with_the_most_spin_in_its_sphere": {"r²SCAN": "H 168", "LAK": "H 168", "HSE06": "H 168"}, "nuclei,_which_are_any_H_and_the_atoms_with_the_most_spin_or_contact_density": [{"nucleus": "¹H of atom 168", "neighbours_(and_how_many_O_each_metal_has)": "Zn at 1.68 Å (3 O); nearest O at 2.55 and 2.87 Å", "spin_in_s,_p_and_d": {"r²SCAN": "0.253 0.000 0.000", "LAK": "0.251 0.000 0.000", "HSE06": "0.276 0.000 0.000"}, "isotropic_coupling_MHz": {"HSE06": 1041}, "principal_values_MHz": {"HSE06": [1038, 1041, 1043]}}, {"nucleus": "¹⁷O of atom 92", "neighbours_(and_how_many_O_each_metal_has)": "Zn at 1.86 Å (3 O), Zn at 1.90 Å (4 O), Zn at 1.91 Å (4 O)", "from_the_defect_Å": 2.55, "in_the_perfect_film": "Zn at 1.83 Å (3 O), Zn at 1.87 Å (4 O), Zn at 1.89 Å (4 O)", "moved_from_there_Å": 0.12, "spin_in_s,_p_and_d": {"r²SCAN": "0.004 0.181 0.000", "LAK": "0.005 0.189 0.000", "HSE06": "0.005 0.177 0.000"}, "isotropic_coupling_MHz": {"HSE06": -24}, "principal_values_MHz": {"HSE06": [10, 10, -91]}}, {"nucleus": "⁶⁷Zn of atom 71", "neighbours": "O at 1.86, 1.86 and 1.92 Å; H at 1.68 Å; nearest metal Zn at 3.08 Å", "from_the_defect_Å": 1.68, "in_the_perfect_film": "O at 1.83, 1.84 and 1.90 Å; nearest metal Zn at 2.98 Å", "moved_from_there_Å": 0.34, "spin_in_s,_p_and_d": {"r²SCAN": "-0.017 0.032 0.093", "LAK": "-0.019 0.029 0.099", "HSE06": "-0.015 0.038 0.081"}, "isotropic_coupling_MHz": {"HSE06": -75}, "principal_values_MHz": {"HSE06": [-43, -85, -98]}}, {"nucleus": "¹⁷O of atom 157", "neighbours_(and_how_many_O_each_metal_has)": "Ga at 1.80 Å (4 O), Zn at 1.86 Å (3 O), Zn at 1.91 Å (4 O)", "from_the_defect_Å": 2.9, "in_the_perfect_film": "Ga at 1.80 Å (4 O), Zn at 1.84 Å (3 O), Zn at 1.92 Å (4 O)", "moved_from_there_Å": 0.09, "spin_in_s,_p_and_d": {"r²SCAN": "0.001 0.045 0.000", "LAK": "0.001 0.047 0.000", "HSE06": "0.001 0.038 0.000"}, "isotropic_coupling_MHz": {"HSE06": -4.7}, "principal_values_MHz": {"HSE06": [2.9, 3.5, -20.6]}}, {"nucleus": "⁶⁷Zn of atom 60", "neighbours": "O at 1.91, 1.95, 2.05 and 2.07 Å; nearest metal Ga at 3.08 Å", "from_the_defect_Å": 4.02, "in_the_perfect_film": "O at 1.89, 1.96, 2.05 and 2.12 Å; nearest metal Ga at 3.05 Å", "moved_from_there_Å": 0.07, "spin_in_s,_p_and_d": {"r²SCAN": "0.000 0.001 0.008", "LAK": "0.000 0.001 0.008", "HSE06": "0.000 0.001 0.005"}, "isotropic_coupling_MHz": {"HSE06": 1.2}, "principal_values_MHz": {"HSE06": [-0.1, 0.4, 3.4]}}, {"nucleus": "⁶⁷Zn of atom 54", "neighbours": "O at 1.90, 1.94, 1.99 and 2.03 Å; nearest metal Ga at 3.04 Å", "from_the_defect_Å": 2.77, "in_the_perfect_film": "O at 1.87, 1.94, 2.00 and 2.04 Å; nearest metal Ga at 3.04 Å", "moved_from_there_Å": 0.01, "spin_in_s,_p_and_d": {"r²SCAN": "-0.003 -0.003 0.003", "LAK": "-0.003 -0.003 0.003", "HSE06": "-0.003 -0.003 0.002"}, "isotropic_coupling_MHz": {"HSE06": -10.9}, "principal_values_MHz": {"HSE06": [-10.4, -10.9, -11.6]}}, {"nucleus": "⁶⁹Ga of atom 6", "neighbours": "O at 1.80, 1.81, 1.87 and 1.95 Å; nearest metal Ga at 3.10 Å", "from_the_defect_Å": 3.39, "in_the_perfect_film": "O at 1.80, 1.81, 1.87 and 1.94 Å; nearest metal Ga at 3.10 Å", "moved_from_there_Å": 0.01, "spin_in_s,_p_and_d": {"r²SCAN": "-0.001 -0.001 0.000", "LAK": "-0.001 -0.001 0.000", "HSE06": "0.000 -0.001 0.000"}, "isotropic_coupling_MHz": {"HSE06": -8.3}, "principal_values_MHz": {"HSE06": [-7.5, -8.6, -8.7]}}, {"nucleus": "⁶⁹Ga of atom 9", "neighbours": "O at 1.82, 1.83, 1.90 and 1.93 Å; nearest metal Ga at 3.01 Å", "from_the_defect_Å": 3.19, "in_the_perfect_film": "O at 1.82, 1.83, 1.90 and 1.93 Å; nearest metal Ga at 3.01 Å", "moved_from_there_Å": 0.0, "spin_in_s,_p_and_d": {"r²SCAN": "0.000 -0.001 0.000", "LAK": "0.000 -0.001 0.000", "HSE06": "0.000 -0.001 0.000"}, "isotropic_coupling_MHz": {"HSE06": -5.6}, "principal_values_MHz": {"HSE06": [-5.2, -5.8, -5.9]}}], "ESR_pattern's_standard_deviation_mT": {"whole": {"r²SCAN": 17.3, "LAK": 17.0, "HSE06": 18.6}, "without_the_nucleus_that_adds_most": {"r²SCAN": 0.6, "LAK": 0.7, "HSE06": 0.5}}, "run_times": ["r²SCAN single point with spin, and hyperfine couplings, in VASP (169 atoms): 1,317 s on 16 vCPUs (Intel Xeon).", "LAK single point with spin, and hyperfine couplings, in VASP (169 atoms): 1,951 s on 16 vCPUs (AMD EPYC).", "HSE06 single point with spin, and hyperfine couplings, in VASP (169 atoms): 3,752 s on 32 vCPUs (AMD EPYC)."]}